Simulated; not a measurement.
{"material": "amorphous As₁₄Te₈₆", "family": "selector and phase-change alloys", "design": {"base": "Te", "second": "As", "second_percent": 14, "third": null, "third_percent": 0, "fourth": null, "fourth_percent": 0}, "nominal_atomic_percent": {"As": 14.0, "Te": 86.0}, "method": "One cell of this glass. A learned potential (a NEP) made a melt of about 100 atoms at 1400 K. The DFT code then cooled it on r²SCAN+rVV10's own forces, from 1200 to 300 K at 14 K/ps under 0.3 GPa, at Γ, with large-core PAW datasets, a cutoff of 300 eV, a smearing of 0.15 eV, steps of 12 fs and a loose convergence of the electrons. It then relaxed the atoms and the volume at 0 K, with its usual datasets. One cell's values scatter about the glass's. The load was chosen to bring six trial glasses near their measured densities when a learned potential cooled them. So fast a quench leaves more disorder than a real glass has, and the composition may really crystallise or unmix. The DFT code calculated the cells in r²SCAN+rVV10 at Γ, without spin. A cell counts as relaxed if no force is over 0.15 eV/Å. A learned potential proposes how the ions follow a strain or a field, and directions in which it slides are pinned. That can leave one cell's modulus a fifth too high. The moduli are Voigt's averages, an upper bound. Neighbours are counted within 0.4 Å of the sum of their covalent radii but not across four-membered rings, and their means are over the atoms. The mean bond length averages each kind of bond's median. The formation energy is from the elements' crystals, in the same build and at the same cutoff but on their own k-meshes, with no correction. The electrons' responses are plain r²SCAN's. ε∞ and the Born charges are by perturbation theory, on a shifted 2×2×2 mesh. The spectrum is the DFT code's, of independent electrons on a 2×2×2 mesh, with the empty bands raised by HSE06's shift. Tauc's line is fitted where α is 100,000 to 400,000 per cm. The index is at 1550 nm, from that spectrum alone. The index leaves out the defects' absorption, below the Tauc gap or under 0.25 eV in r²SCAN. From that cut up to the foot of the range of Tauc's fit, or to 0.2 eV above the cut if that is higher, ε₂ is capped by a curve of Tauc's form, (1 − cut/E)², which is scaled to meet the spectrum there, so that ε₂ falls to zero with no step. That shape is a choice. The cut, and the share of ε₂ that the cap keeps, are the whole glass's. A nearly gapless cell's index can be a fifth from the others'. In plain r²SCAN this cell's gap is 0.76 eV at Γ, but 0.62 eV on the spectrum's mesh, so a gap at Γ overstates its band gap.", "check_against_measurements": "None of these values has been checked against measurements.", "atoms_in_the_cell": {"As": 14, "Te": 86}, "density_g_per_cm3": 5.511, "youngs_modulus_gpa": null, "mean_coordination": 2.3, "mean_bond_length_angstrom": 2.745, "formation_energy_ev_per_atom": 0.113, "static_dielectric_constant": 27.806, "refractive_index": 4.251, "tauc_gap_ev": 0.813, "bulk_modulus_gpa": null, "shear_modulus_gpa": null, "electronic_dielectric_constant": 16.109, "hse06_gap_between_levels_at_gamma_ev": 1.089, "failures": [], "structure_relaxed_by_dft": {"cubic_cell_side_angstrom": 15.358, "positions_angstrom": {"As": [[0.449, 10.938, 3.799], [6.422, 14.795, 10.081], [8.369, 9.582, 14.036], [12.827, 13.174, 10.074], [15.282, 12.169, 13.134], [11.336, 6.809, 2.99], [5.313, 12.631, 9.652], [5.505, 6.934, 0.334], [7.345, 12.134, 8.264], [5.093, 4.27, 12.838], [11.263, 13.848, 13.007], [3.489, 11.58, 12.407], [7.669, 1.98, 2.514], [0.188, 3.668, 9.337]], "Te": [[9.163, 14.94, 6.183], [0.892, 1.127, 9.313], [14.857, 0.568, 11.862], [8.287, 3.79, 6.731], [5.52, 10.074, 6.531], [13.493, 11.702, 1.253], [5.167, 5.878, 6.812], [14.837, 14.118, 0.701], [1.421, 4.161, 11.639], [5.875, 15.259, 12.597], [3.495, 13.746, 8.103], [11.533, 11.144, 8.949], [2.835, 1.732, 6.938], [1.401, 1.328, 0.88], [11.365, 6.243, 9.107], [0.941, 6.315, 6.699], [6.508, 5.423, 4.11], [3.94, 11.435, 2.499], [13.044, 9.544, 6.482], [2.459, 15.014, 4.256], [9.293, 2.194, 13.898], [5.466, 12.657, 13.724], [13.126, 10.883, 13.994], [3.092, 1.234, 14.049], [11.024, 4.187, 2.517], [10.113, 1.981, 5.308], [5.951, 9.519, 15.194], [9.145, 7.985, 2.153], [8.999, 13.459, 14.282], [12.221, 15.174, 8.432], [13.915, 9.109, 3.91], [15.17, 12.579, 9.104], [9.677, 7.449, 14.818], [13.661, 3.16, 6.14], [12.454, 0.045, 14.85], [13.679, 6.695, 13.226], [6.67, 14.767, 5.017], [15.336, 8.795, 7.87], [13.136, 13.482, 4.738], [10.447, 6.213, 5.381], [7.069, 10.313, 4.173], [4.687, 9.238, 12.076], [8.045, 4.025, 0.813], [3.657, 9.092, 9.377], [10.337, 0.608, 11.734], [9.202, 8.494, 7.316], [13.373, 5.896, 5.979], [15.346, 2.817, 3.945], [6.201, 0.363, 1.049], [2.472, 13.949, 1.617], [9.405, 10.636, 5.631], [12.352, 0.474, 3.454], [14.42, 14.981, 6.765], [15.218, 10.576, 11.014], [2.039, 9.366, 2.424], [4.161, 6.338, 9.545], [14.403, 8.142, 0.097], [12.873, 3.523, 0.623], [8.773, 13.656, 9.918], [10.55, 14.866, 1.534], [6.743, 2.76, 11.449], [7.738, 9.797, 9.541], [0.091, 6.392, 2.043], [1.836, 14.631, 12.547], [7.112, 13.525, 2.568], [9.506, 11.19, 0.407], [5.329, 3.636, 0.022], [9.989, 10.272, 11.102], [7.15, 6.244, 10.092], [9.818, 6.104, 11.389], [0.626, 6.776, 11.671], [5.431, 2.928, 3.55], [6.964, 1.61, 7.919], [11.429, 3.484, 8.836], [4.652, 7.147, 2.853], [6.731, 6.323, 12.846], [1.59, 10.791, 6.246], [3.545, 8.028, 6.022], [3.747, 12.665, 5.307], [2.246, 3.847, 5.213], [13.385, 3.364, 10.781], [4.844, 2.769, 9.306], [1.836, 4.978, 0.435], [1.862, 10.897, 14.371], [3.14, 7.002, 14.456], [11.282, 4.113, 13.725]]}}, "notes_on_the_results": {"why_null": "Values of youngs_modulus_gpa, bulk_modulus_gpa and shear_modulus_gpa that aren't known to be sound are left out."}, "run_times": ["melt and quench on a learned NEP in LAMMPS, and an anneal on PET-MAD-S 1.6, of which only 4 hot melts are used here, 6 runs (100 atoms): 913 to 1,168 s each on 4 vCPUs (AMD EPYC).", "r²SCAN+rVV10 dynamics in the DFT code, for one of a quench's four stages, 16 runs (100 atoms): 2,029 to 7,372 s each on 16 vCPUs (AMD EPYC, Intel Xeon).", "r²SCAN+rVV10 relaxation, 4 runs (100 atoms): 326 to 772 s each on 8 vCPUs (AMD EPYC, Intel Xeon).", "r²SCAN+rVV10 elastic constants in the DFT code, with the ions' moves proposed by the learned potential PET-MAD-S 1.6, 4 runs (100 atoms): 251 to 743 s each on 16 vCPUs (AMD EPYC, Intel Xeon).", "r²SCAN optical spectrum and HSE06 levels in the DFT code, 4 runs (100 atoms): 191 to 343 s each on 16 vCPUs (AMD EPYC, Intel Xeon).", "r²SCAN response to a field in the DFT code, 3 runs (100 atoms): 546 to 3,502 s each on 16 vCPUs (AMD EPYC, Intel Xeon).", "r²SCAN+rVV10 force constants in the DFT code, along moves proposed by the learned potential PET-MAD-S 1.6, 3 runs (100 atoms): 147 to 255 s each on 16 vCPUs (AMD EPYC)."]}